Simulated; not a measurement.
{"material": "amorphous SiO₂/largely crystalline HfO₂ with an oxide layer of 75% Be and 25% Tb", "family": "dipole layers between amorphous silica and largely crystalline hafnia", "design": {"dopant": "Be", "codopant": "Tb", "share": 25}, "added_cations_1e14_per_cm2": {"Be": 5.44, "Tb": 1.81}, "method": "Learned potentials made this structure. NEP89 quenched the two films, and PET-MAD relaxed them, and then, with every mass set to 25 u, melted the middle of the stack at 5000 K, held it at 3200 K for 4.5 ps, cooled it to 1400 K in 9 ps and then to 100 K, and relaxed it. r²SCAN in our DFT code at 500 eV (PAW, Γ point, dipole correction) then relaxed it for up to 12 steps, towards 0.12 eV/Å. Atoms tagged 0 stayed where the potentials put them, and those tagged 2 moved as one body. The undoped stacks' and crystalline oxides' values were calculated beforehand in our DFT code, with the same PAW files. A threshold shift is the vacuum step of a blank, which is the same stack with a layer of HfO₂, less this stack's. The learned potential is poor for open 4f shells, so it melted Y in place of Tb, and only the DFT relaxation tells the two apart. There Tb is trivalent, with its 4f electrons held in the core, so their levels are left out of the gap.", "check_against_measurements": "This method missed its check: for six elements, differences between mean shifts were 0.32 V off, where 0.25 was allowed and predicting no change gives 0.44. That supports a large change's direction, and not its size. The other quantities are unchecked. No measured shift was compared for Be. No measured shift was compared for Tb.", "limits": "There is no silicon channel, gate metal or fixed charge, and the layer was put at the interface by hand. The potentials have no explicit long-range electrostatics. PET-MAD's energies favour large dipoles more than r²SCAN's do, so it probably exaggerates differences between layers. The slab's free faces can set its gap. The melt's height is fixed by an assumed volume for each oxide, which the added thickness mostly repeats.", "note": "This is one small glass. Its step scatters from glass to glass by 0.6 to 1.2 V, depending on the layer, so only the mean of many is a prediction. A state's shares are as our DFT code divides it among the atoms, and another division would give other shares.", "caution": "Some of these results are doubtful; see the notes after them.", "zero_of_the_shifts": "The blank only adds HfO₂ to HfO₂, which should shift nothing, yet its vacuum step lies 0.26 ± 0.05 V from that of the stack with no layer, for an unknown cause. So the zero of these shifts is unsure by about that much, and those from the blank were mostly more negative than the measured ones. This layer's mean shift is negative from the blank and positive from the stack with no layer, so the calculation doesn't show which way it moves a threshold.", "threshold_shift_of_all_cells_V": {"mean": -0.131, "standard_error": 0.073, "cells": 128, "mean_from_the_stack_with_no_layer": 0.133}, "r2SCAN": {"vacuum_step_hafnia_less_silica_eV": -0.679, "slab_gap_eV": 4.351, "highest_filled_state_shares": {"O": 0.96, "Si": 0.0, "Hf": 0.04, "Tb": 0.0, "Be": 0.0}, "lowest_empty_state_shares": {"O": 0.39, "Si": 0.0, "Hf": 0.56, "Tb": 0.04, "Be": 0.01}, "threshold_shift_V": -1.011, "largest_force_left_eV_per_angstrom": 0.105, "dopants": {"Be": {"effective_coordination_number": 3.14, "oxygen_bond_angstrom": 1.573, "share_of_its_oxygens_on_Si": 0.31, "share_of_its_oxygens_on_Hf": 0.69}, "Tb": {"effective_coordination_number": 5.97, "oxygen_bond_angstrom": 2.321, "share_of_its_oxygens_on_Si": 0.08, "share_of_its_oxygens_on_Hf": 0.92}}, "Si_O_Si_bridges": 44, "oxygens_on_one_Si": 8, "O_O_bonds": 0}, "structure_from_the_learned_potentials": {"cell_angstrom": [10.5, 10.5, 28.0], "elements": "O O O O O O O O O Si O O Si Si O Si Si Si O O O O O O O Si O O O O O Si O O O O O O O O O O Si Si Si O Si O O O Si O O O Si Si O O Si Si Si O Si O Si Si O O Si O Si Si O Hf O O O O O O O Hf Hf O O O Hf Hf O Hf O O O Hf Hf O Hf O O O Hf O O O O O O Hf O O O O Hf O O Hf O Hf Hf O O O O Hf O Hf O O O O O Hf O Hf Hf O Hf Hf O Hf O Hf O O O Tb Be Be Be Be Tb O O O O Be O O O Be O", "tags": "10010001001010111010110111011000110111100011001000000010111011111011000022212112122111212112221111111212121121222111112212211211122222122122212211111111111111111", "positions_angstrom": [[1.582, 1.682, 10.396], [7.977, 2.748, 6.939], [0.426, 9.484, 7.522], [2.08, 9.11, 12.409], [2.584, 2.646, 5.812], [4.185, 0.449, 6.273], [9.515, 9.741, 5.335], [1.49, 5.649, 9.924], [2.039, 4.202, 7.838], [7.746, 1.691, 8.135], [8.095, 0.397, 11.662], [6.371, 1.012, 7.678], [2.8, 1.26, 9.441], [0.568, 9.525, 5.895], [8.325, 4.633, 14.778], [5.371, 5.248, 9.756], [1.613, 5.326, 11.546], [9.56, 9.828, 8.309], [6.05, 10.327, 10.252], [1.297, 8.131, 5.398], [5.966, 6.569, 10.522], [3.331, 10.29, 9.756], [8.597, 4.931, 5.698], [7.804, 8.281, 11.53], [7.463, 2.05, 9.704], [1.728, 2.303, 11.886], [0.085, 3.268, 6.31], [7.262, 6.14, 12.84], [3.332, 2.501, 12.278], [8.351, 9.051, 7.554], [9.152, 0.88, 8.139], [5.559, 10.349, 6.931], [3.199, 5.423, 11.712], [9.993, 9.445, 12.418], [2.138, 6.81, 7.574], [1.098, 1.129, 12.832], [9.561, 9.428, 9.864], [4.059, 2.239, 9.772], [1.069, 3.771, 11.906], [9.245, 4.48, 8.282], [2.243, 1.184, 7.964], [7.773, 6.522, 7.649], [7.371, 6.73, 11.336], [3.683, 8.773, 12.416], [9.147, 3.828, 6.773], [1.614, 5.299, 5.515], [4.587, 2.737, 11.245], [8.038, 7.598, 5.312], [1.598, 0.23, 5.562], [6.657, 4.666, 8.909], [1.607, 3.85, 6.32], [4.051, 5.562, 8.832], [10.165, 6.702, 6.678], [6.602, 9.758, 5.791], [6.862, 1.068, 10.848], [1.216, 6.734, 6.238], [0.543, 9.787, 14.596], [4.27, 10.083, 13.185], [4.752, 9.533, 9.736], [2.69, 1.112, 6.395], [6.918, 5.191, 14.124], [0.932, 6.271, 12.662], [8.846, 9.484, 11.308], [4.362, 8.501, 10.96], [0.88, 10.007, 13.025], [8.066, 5.465, 8.829], [5.198, 4.168, 10.94], [5.837, 1.849, 11.827], [8.619, 6.443, 6.276], [5.19, 9.317, 8.163], [2.451, 5.576, 8.586], [8.099, 9.102, 5.942], [5.734, 3.953, 20.87], [4.265, 7.454, 22.258], [2.969, 2.207, 22.633], [5.235, 7.516, 17.106], [5.411, 9.203, 22.683], [4.769, 0.544, 17.821], [3.412, 9.122, 15.879], [8.264, 3.955, 20.68], [10.094, 2.08, 18.747], [6.851, 5.703, 21.161], [1.6, 2.207, 21.158], [4.748, 5.356, 19.045], [9.793, 9.229, 19.17], [7.154, 3.851, 16.951], [1.602, 9.205, 21.156], [1.117, 6.034, 17.007], [0.162, 2.203, 22.684], [6.118, 9.269, 17.376], [9.757, 5.803, 17.868], [2.97, 9.208, 22.63], [2.968, 5.71, 22.632], [4.264, 0.454, 22.26], [1.017, 1.884, 17.276], [4.604, 3.52, 17.201], [3.164, 4.268, 18.64], [2.465, 2.232, 18.844], [0.383, 5.405, 15.187], [7.08, 2.232, 19.02], [4.224, 0.247, 15.01], [3.015, 7.455, 20.673], [0.458, 7.907, 17.386], [5.409, 5.703, 22.683], [5.008, 2.137, 15.119], [8.219, 5.706, 22.637], [1.849, 7.3, 15.284], [6.168, 2.019, 17.264], [0.484, 3.956, 20.871], [8.04, 8.466, 16.777], [0.486, 7.456, 20.87], [0.163, 9.205, 22.683], [9.515, 7.455, 22.263], [2.034, 0.057, 17.841], [9.7, 3.229, 16.303], [3.94, 7.037, 15.458], [7.356, 5.957, 18.765], [1.366, 9.302, 16.377], [4.263, 3.953, 22.261], [8.265, 0.455, 20.679], [7.114, 9.145, 19.08], [8.221, 2.207, 22.638], [8.266, 7.454, 20.679], [3.416, 3.515, 15.548], [1.683, 5.54, 18.975], [6.852, 2.206, 21.163], [1.837, 3.764, 16.87], [6.061, 10.013, 15.438], [10.197, 0.273, 16.769], [3.014, 0.456, 20.674], [5.736, 0.456, 20.871], [9.517, 0.454, 22.262], [0.486, 0.455, 20.867], [1.6, 5.707, 21.157], [5.875, 5.541, 17.505], [5.411, 2.204, 22.688], [6.852, 9.205, 21.16], [8.942, 0.394, 18.752], [5.738, 7.454, 20.87], [9.514, 3.954, 22.265], [8.22, 9.208, 22.636], [8.866, 7.611, 18.457], [3.012, 3.956, 20.677], [0.162, 5.706, 22.686], [3.311, 5.729, 16.843], [8.474, 10.366, 15.39], [6.302, 2.565, 14.336], [3.685, 5.881, 13.006], [3.216, 0.764, 18.666], [8.174, 3.284, 15.746], [8.798, 3.965, 18.503], [7.561, 0.488, 17.254], [7.521, 1.976, 15.128], [3.481, 5.144, 14.35], [8.452, 6.042, 10.308], [1.042, 6.366, 14.176], [6.14, 3.88, 13.653], [4.006, 7.433, 13.341], [5.972, 5.953, 15.263], [9.764, 4.457, 15.32], [2.542, 1.601, 15.569]]}, "structure_after_r2SCAN": {"cell_angstrom": [10.5, 10.5, 28.0], "elements": "O O O O O O O O O Si O O Si Si O Si Si Si O O O O O O O Si O O O O O Si O O O O O O O O O O Si Si Si O Si O O O Si O O O Si Si O O Si Si Si O Si O Si Si O O Si O Si Si O Hf O O O O O O O Hf Hf O O O Hf Hf O Hf O O O Hf Hf O Hf O O O Hf O O O O O O Hf O O O O Hf O O Hf O Hf Hf O O O O Hf O Hf O O O O O Hf O Hf Hf O Hf Hf O Hf O Hf O O O Tb Be Be Be Be Tb O O O O Be O O O Be O", "tags": "10010001001010111010110111011000110111100011001000000010111011111011000022212112122111212112221111111212121121222111112212211211122222122122212211111111111111111", "positions_angstrom": [[1.623, 1.814, 10.376], [7.977, 2.748, 6.939], [0.426, 9.484, 7.522], [2.245, 9.182, 12.295], [2.584, 2.646, 5.812], [4.185, 0.449, 6.273], [9.515, 9.741, 5.335], [1.498, 5.661, 9.916], [2.039, 4.202, 7.838], [7.746, 1.691, 8.135], [8.166, 0.472, 11.646], [6.371, 1.012, 7.678], [2.842, 1.389, 9.421], [0.568, 9.525, 5.895], [8.774, 4.71, 14.609], [5.39, 5.292, 9.759], [1.676, 5.405, 11.54], [9.56, 9.828, 8.309], [6.165, 10.326, 10.215], [1.297, 8.131, 5.398], [6.048, 6.607, 10.501], [3.472, 10.48, 9.822], [8.597, 4.931, 5.698], [7.879, 8.367, 11.453], [7.483, 2.098, 9.685], [1.787, 2.387, 11.885], [0.085, 3.268, 6.31], [7.527, 6.229, 12.753], [3.398, 2.567, 12.245], [8.351, 9.051, 7.554], [9.152, 0.88, 8.139], [5.559, 10.349, 6.931], [3.263, 5.474, 11.654], [10.074, 9.555, 12.451], [2.138, 6.81, 7.574], [1.184, 1.176, 12.806], [9.654, 9.479, 9.871], [4.066, 2.432, 9.7], [1.132, 3.857, 11.969], [9.245, 4.48, 8.282], [2.243, 1.184, 7.964], [7.773, 6.522, 7.649], [7.48, 6.808, 11.263], [3.841, 8.788, 12.321], [9.147, 3.828, 6.773], [1.614, 5.299, 5.515], [4.636, 2.807, 11.196], [8.038, 7.598, 5.312], [1.598, 0.23, 5.562], [6.657, 4.666, 8.909], [1.607, 3.85, 6.32], [4.051, 5.562, 8.832], [10.165, 6.702, 6.678], [6.602, 9.758, 5.791], [6.914, 1.099, 10.825], [1.216, 6.734, 6.238], [0.846, 9.719, 14.522], [4.522, 10.064, 13.051], [4.816, 9.605, 9.718], [2.69, 1.112, 6.395], [7.332, 5.204, 13.99], [1.057, 6.428, 12.615], [8.935, 9.565, 11.31], [4.402, 8.496, 10.825], [1.051, 10.038, 12.96], [8.066, 5.465, 8.829], [5.276, 4.242, 10.984], [5.848, 1.865, 11.756], [8.619, 6.443, 6.276], [5.19, 9.317, 8.163], [2.451, 5.576, 8.586], [8.099, 9.102, 5.942], [6.414, 4.027, 20.692], [4.944, 7.527, 22.08], [3.649, 2.28, 22.455], [5.774, 7.581, 16.928], [6.091, 9.277, 22.505], [5.32, 0.586, 17.649], [3.879, 9.128, 15.767], [8.944, 4.028, 20.502], [10.661, 2.144, 18.592], [7.531, 5.777, 20.983], [2.28, 2.28, 20.98], [5.342, 5.357, 18.852], [10.354, 9.328, 18.976], [7.65, 3.929, 16.798], [2.281, 9.279, 20.977], [1.649, 6.063, 16.865], [0.842, 2.277, 22.506], [6.672, 9.32, 17.209], [10.312, 5.861, 17.723], [3.65, 9.282, 22.452], [3.648, 5.783, 22.454], [4.944, 0.527, 22.082], [1.588, 1.897, 17.168], [5.096, 3.525, 16.975], [3.74, 4.307, 18.454], [3.044, 2.275, 18.708], [0.851, 5.432, 15.074], [7.703, 2.258, 18.816], [4.694, 0.228, 14.877], [3.694, 7.529, 20.495], [1.038, 7.943, 17.321], [6.089, 5.776, 22.505], [5.448, 2.121, 14.891], [8.899, 5.78, 22.459], [2.291, 7.345, 15.15], [6.713, 2.072, 17.08], [1.164, 4.03, 20.693], [8.604, 8.515, 16.581], [1.165, 7.529, 20.692], [0.843, 9.279, 22.505], [10.195, 7.528, 22.085], [2.584, 0.079, 17.745], [10.141, 3.282, 16.115], [4.414, 7.06, 15.322], [7.927, 6.056, 18.613], [1.85, 9.346, 16.282], [4.943, 4.026, 22.083], [8.944, 0.529, 20.5], [7.718, 9.206, 18.891], [8.901, 2.281, 22.46], [8.946, 7.528, 20.501], [3.891, 3.477, 15.356], [2.274, 5.584, 18.815], [7.532, 2.279, 20.985], [2.355, 3.782, 16.704], [6.542, 10.006, 15.244], [10.735, 0.342, 16.639], [3.694, 0.529, 20.496], [6.416, 0.529, 20.693], [10.197, 0.527, 22.084], [1.166, 0.529, 20.689], [2.28, 5.78, 20.979], [6.459, 5.643, 17.346], [6.091, 2.278, 22.51], [7.532, 9.278, 20.982], [9.477, 0.472, 18.539], [6.418, 7.528, 20.692], [10.194, 4.028, 22.086], [8.9, 9.281, 22.458], [9.452, 7.69, 18.303], [3.692, 4.029, 20.498], [0.842, 5.779, 22.507], [3.809, 5.816, 16.718], [9.003, 10.353, 15.201], [6.754, 2.572, 14.186], [3.931, 5.904, 12.881], [3.788, 0.793, 18.556], [8.636, 3.354, 15.578], [9.358, 4.004, 18.306], [8.07, 0.516, 17.056], [7.953, 2.035, 15.028], [3.944, 5.14, 14.208], [8.535, 6.097, 10.243], [1.366, 6.491, 14.106], [6.632, 3.87, 13.48], [4.248, 7.449, 13.192], [6.394, 5.952, 15.128], [10.22, 4.504, 15.152], [3.012, 1.555, 15.438]]}, "notes_on_the_results": {"known_limit": "Where our DFT code holds a lanthanide's 4f shell in the core, it uses pslibrary's PAW files with an added f projector. That projector was set by agreement with VASP, so a repeat in VASP isn't wholly independent. "}, "run_times": ["melt and quench of 2 cells with the learned potential PET-MAD, 64 runs (161 atoms): 2,638 to 6,477 s each on 4 vCPUs (AMD EPYC, Intel Xeon).", "r²SCAN relaxation in our DFT code, 128 runs (161 atoms): 132 to 972 s each on 16 vCPUs (AMD EPYC, Intel Xeon).", "HSE06 single point in our DFT code, 4 runs (161 atoms): 801 to 875 s each on 16 vCPUs (AMD EPYC, Intel Xeon)."]}